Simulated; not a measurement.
{"formula": "Gd4Hf3O12", "space_group": "P-1", "property": "electric field gradients and quadrupole couplings", "method": {"name": "r²SCAN", "program": "dft", "known_error": "In our tests on 74 crystals, none a known magnet or with a U, 83 quadrupole couplings lay typically 10% from the measured ones, but small ones can be far off, and in four salts with nearly degenerate d orbitals Fe's Mössbauer splittings were mostly 1.6 to 3 times too large."}, "notes": ["The gradients are for atoms at rest. Vzz is the tensor's principal value of largest size. A coupling is the size of eQVzz/h, for the isotope's tabulated quadrupole moment Q (Stone, IAEA, INDC(NDS)-0833, 2021). A site's number counts its element's sites in the structure's order.", "Spin–orbit coupling is left out, which can move the gradients at and beside Gd and Hf. In our tests it moved some heavy elements' by next to nothing, and Bi's in Bi₂Se₃ by over half.", "The gradient at Gd1, Gd2, Gd3 and Gd4 is less sure than the known error says: in our tests on three metals, Gd's was 0.4 to 1.6 times the measured one.", "The gradients are those of the magnetic state, whose order, uneven filling of the orbitals or slight distortion can give a site a gradient or an asymmetry that the structure's symmetry forbids. Where it makes a site's atoms differ, the largest is given. An NQR line leaves out the hyperfine field of that order, which would split it.", "The remaining notes are on the crystal's structure and ground state.", "The gap in r²SCAN is typically 20 to 30% too narrow, by our tests.", "r²SCAN can choose the wrong magnetic order, or give one to a crystal that really has none."], "caution": "Some of these results are doubtful; see the notes after them.", "structure": {"cell": {"a": 6.396, "b": 6.508, "c": 12.81, "alpha": 99.17, "beta": 99.05, "gamma": 99.33}, "sites": [["Gd", "2i", 0.1164, 0.1319, 0.4005], ["Gd", "2i", 0.1909, 0.3876, 0.6822], ["Gd", "2i", 0.2071, 0.3903, 0.1811], ["Gd", "2i", 0.3561, 0.6975, 0.9493], ["Hf", "2i", 0.107, 0.1411, 0.9046], ["Hf", "2i", 0.3523, 0.669, 0.4485], ["Hf", "2i", 0.4898, 0.9923, 0.7463], ["O", "2i", 0.0612, 0.8363, 0.9618], ["O", "2i", 0.0661, 0.4095, 0.8435], ["O", "2i", 0.0943, 0.817, 0.4622], ["O", "2i", 0.0987, 0.4374, 0.3442], ["O", "2i", 0.1794, 0.0536, 0.7197], ["O", "2i", 0.1885, 0.0293, 0.2036], ["O", "2i", 0.3118, 0.3964, 0.0249], ["O", "2i", 0.3311, 0.4222, 0.533], ["O", "2i", 0.4197, 0.0736, 0.9034], ["O", "2i", 0.4294, 0.7059, 0.2974], ["O", "2i", 0.4275, 0.6852, 0.7784], ["O", "2i", 0.4832, 0.1213, 0.4099]], "relaxed_in": "r²SCAN", "starting_structure": "a guess, made by putting other elements into another crystal's structure, and relaxing or resizing it with learned potentials"}, "values": {"sites": {"Gd1": {"Vzz_1e21_V_per_m2": 17.6, "asymmetry": 0.87, "isotope": "155Gd", "quadrupole_coupling_size_MHz": 539, "highest_NQR_line_MHz": 302}, "Gd2": {"Vzz_1e21_V_per_m2": 9.88, "asymmetry": 0.92, "isotope": "155Gd", "quadrupole_coupling_size_MHz": 303, "highest_NQR_line_MHz": 172}, "Gd3": {"Vzz_1e21_V_per_m2": -21.2, "asymmetry": 0.41, "isotope": "155Gd", "quadrupole_coupling_size_MHz": 651, "highest_NQR_line_MHz": 334}, "Gd4": {"Vzz_1e21_V_per_m2": -17.1, "asymmetry": 0.42, "isotope": "155Gd", "quadrupole_coupling_size_MHz": 524, "highest_NQR_line_MHz": 269}, "Hf1": {"Vzz_1e21_V_per_m2": 18.3, "asymmetry": 0.4, "isotope": "177Hf", "quadrupole_coupling_size_MHz": 1491, "highest_NQR_line_MHz": 314}, "Hf2": {"Vzz_1e21_V_per_m2": 22.4, "asymmetry": 0.86, "isotope": "177Hf", "quadrupole_coupling_size_MHz": 1824, "highest_NQR_line_MHz": 360}, "Hf3": {"Vzz_1e21_V_per_m2": 26.8, "asymmetry": 0.27, "isotope": "177Hf", "quadrupole_coupling_size_MHz": 2187, "highest_NQR_line_MHz": 465}, "O1": {"Vzz_1e21_V_per_m2": 3.41, "asymmetry": 0.35, "Vzz_axis": "at 30° to its shortest bond (to Hf)", "isotope": "17O", "quadrupole_coupling_size_MHz": 2.11, "highest_NQR_line_MHz": 0.619}, "O2": {"Vzz_1e21_V_per_m2": -2.43, "asymmetry": 0.5, "Vzz_axis": "at 75° to its shortest bond (to Hf)", "isotope": "17O", "quadrupole_coupling_size_MHz": 1.5, "highest_NQR_line_MHz": 0.432}, "O3": {"Vzz_1e21_V_per_m2": -1.92, "asymmetry": 0.67, "Vzz_axis": "at 72° to its shortest bond (to Hf)", "isotope": "17O", "quadrupole_coupling_size_MHz": 1.19, "highest_NQR_line_MHz": 0.332}, "O4": {"Vzz_1e21_V_per_m2": -2.24, "asymmetry": 0.86, "Vzz_axis": "at 90° to its shortest bond (to Hf)", "isotope": "17O", "quadrupole_coupling_size_MHz": 1.39, "highest_NQR_line_MHz": 0.375}, "O5": {"Vzz_1e21_V_per_m2": -1.87, "asymmetry": 0.62, "Vzz_axis": "at 23° to its shortest bond (to Hf)", "isotope": "17O", "quadrupole_coupling_size_MHz": 1.16, "highest_NQR_line_MHz": 0.327}, "O6": {"Vzz_1e21_V_per_m2": 1.89, "asymmetry": 0.9, "Vzz_axis": "at 86° to its shortest bond (to Hf)", "isotope": "17O", "quadrupole_coupling_size_MHz": 1.17, "highest_NQR_line_MHz": 0.314}, "O7": {"Vzz_1e21_V_per_m2": 2.81, "asymmetry": 0.58, "Vzz_axis": "at 26° to its shortest bond (to Hf)", "isotope": "17O", "quadrupole_coupling_size_MHz": 1.74, "highest_NQR_line_MHz": 0.492}, "O8": {"Vzz_1e21_V_per_m2": 2.35, "asymmetry": 0.19, "Vzz_axis": "at 27° to its shortest bond (to Hf)", "isotope": "17O", "quadrupole_coupling_size_MHz": 1.46, "highest_NQR_line_MHz": 0.434}, "O9": {"Vzz_1e21_V_per_m2": -2.39, "asymmetry": 0.82, "Vzz_axis": "at 77° to its shortest bond (to Hf)", "isotope": "17O", "quadrupole_coupling_size_MHz": 1.48, "highest_NQR_line_MHz": 0.404}, "O10": {"Vzz_1e21_V_per_m2": 2.04, "asymmetry": 0.16, "Vzz_axis": "at 13° to its shortest bond (to Hf)", "isotope": "17O", "quadrupole_coupling_size_MHz": 1.26, "highest_NQR_line_MHz": 0.377}, "O11": {"Vzz_1e21_V_per_m2": -1.51, "asymmetry": 0.78, "Vzz_axis": "at 55° to its shortest bond (to Hf)", "isotope": "17O", "quadrupole_coupling_size_MHz": 0.934, "highest_NQR_line_MHz": 0.256}, "O12": {"Vzz_1e21_V_per_m2": -1.52, "asymmetry": 0.58, "Vzz_axis": "at 71° to its shortest bond (to Hf)", "isotope": "17O", "quadrupole_coupling_size_MHz": 0.941, "highest_NQR_line_MHz": 0.267}}}, "ground_state": {"method": "r²SCAN", "program": "dft", "energy_above_hull_meV_per_atom": 15, "magnetic_order": "antiferromagnetic", "kind_of_order_is_decided_in_this_method": false}, "notes_on_the_results": {"notes": ["By Löwdin's projections, O1's p orbital along the axis of Vzz holds 1.64 electrons, and the two across it 1.68 each on average; O2's p orbital along the axis of Vzz holds 1.69 electrons, and the two across it 1.65 each on average; O7's p orbital along the axis of Vzz holds 1.64 electrons, and the two across it 1.67 each on average. These counts move charge from anions to cations, so they compare only between sites with like neighbours, and to about 0.03 electron. In our tests an imbalance of under 0.2 electron followed the gradient poorly.", "Where the asymmetry is near 1, Vzz's sign and axis say little.", "The remaining notes are on the crystal's structure and ground state.", "The crystal lies 15 meV per atom above another structure of this formula, one built by analogy with a form of Y₄Zr₃O₁₂, in space group P-1 too but with its atoms arranged differently.", "The magnetic order is undecided, since the lowest states are too close to rank with confidence."]}, "run_times": {"this_property": ["r²SCAN single point with electric field gradients (38 atoms, 100 k-points, spin-polarised): 5.1 min on 16 vCPUs (AMD EPYC).", "r²SCAN single point (38 atoms, 100 k-points, spin-polarised): 6.0 min on 16 vCPUs (AMD EPYC).", "Together these used 3.0 vCPU-hours."]}}